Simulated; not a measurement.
{"formula": "MnAl", "space_group": "Pmma", "property": "surface energy and work function", "of": {"face": "(1 0 0)", "termination": "MnAl, with MnAl at 2.21 Å beneath it as cut"}, "method": {"name": "r²SCAN on a slab", "program": "dft", "known_error": "In our r²SCAN tests on four faces of Fe and Ni, work functions were 0.25 to 1.0 eV too low, and Fe's mean surface energy matched measurement; other magnets' are untested."}, "notes": ["The slab was started in the crystal's magnetic order, and no other was tried at the face.", "The surface stress is rough: in our test on one face of a metal, it went from 0.8 to 1.9 N/m with the mesh and the thickness.", "The moments are sizes, for each element's outermost atoms, however deep those lie. Each is within a sphere whose radius is about 0.4 of its atom's shortest bond, so a change in that bond at the face changes the value by that alone.", "The cut breaks 31.5 Mn–Al (2.66 Å), 7.9 Al–Al (2.79 Å) and 7.9 Mn–Mn (2.75 Å) bonds per nm², for the two new faces together.", "The slab is bare and stoichiometric. A learned potential (PET-OMat) chose its cut and starting positions, from which r²SCAN relaxed it. A reconstruction may have been missed, and no other thickness was tried.", "The remaining notes are on the crystal's structure and ground state.", "r²SCAN can give a metal moments that are too large, or that the real one lacks, and can choose the wrong order.", "r²SCAN's large moments on Mn made several metals' volumes over 5% too large in our tests."], "caution": "The crystal's structure or ground state is in some doubt; see the notes after the results.", "values": {"surface_energy_J_per_m2": 1.6, "work_function_eV": 4.69, "tensile_surface_stress_averaged_over_directions_N_per_m": 0.5, "outer_atoms_move_out_from_slab_middle_A": {"Al": 0.13, "Mn": 0.02}, "moment_within_spheres_of_topmost_atoms_μB": {"Mn": 3.75}, "their_moment_within_spheres_in_the_crystal_μB": {"Mn": 3.18}}, "structure": {"cell": {"a": 13.201, "b": 2.786, "c": 4.554}, "sites": [["Mn", "2e", 0.25, 0, 0.0574], ["Mn", "4i", 0.0821, 0, 0.6861], ["Al", "2f", 0.25, 0.5, 0.5624], ["Al", "4j", 0.0836, 0.5, 0.1872]], "relaxed_in": "r²SCAN", "starting_structure": "a calculated one from the Alexandria database", "slab": {"atoms": 24, "thickness_A": 13.2, "surface_cell": {"a": 2.79, "b": 9.11, "gamma": 90.0}}}, "ground_state": {"method": "r²SCAN", "program": "dft", "energy_above_hull_meV_per_atom": 11, "magnetic_order": "antiferromagnetic"}, "notes_on_the_results": {"notes": ["The remaining notes are on the crystal's structure and ground state.", "The crystal lies 11 meV per atom above another structure of this formula, one from the Materials Project in space group P4/mmm."]}, "run_times": {"this_property": ["The learned potential PET-OMat, first guess at the structure, which DFT may not use (24 atoms): 9 s on 4 vCPUs (AMD EPYC).", "The learned potential PET-OMat, screening and relaxations of candidate slabs, 4 runs: from 73 s (at most 96 atoms, 1 face) to 2.0 min (at most 155 atoms, 5 faces) on 16 vCPUs, summing to 6.4 min.", "r²SCAN relaxation in a fixed cell, 5 runs (spin-polarised, cell with vacuum, 5 steps): from 46 s (24 atoms, 52 k-points) to 2.9 min (72 atoms, 26 k-points) on 16 vCPUs (AMD EPYC), summing to 9.0 min.", "r²SCAN single point, 8 runs (spin-polarised): from 26 s (24 atoms, 800 k-points) to 3.9 min (72 atoms, 40 k-points, cell with vacuum) on 16 vCPUs (AMD EPYC), summing to 12 min.", "Together these used 7.4 vCPU-hours.", "These runs were for 5 cuts of its faces together."]}}